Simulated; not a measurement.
{"formula": "LiAgTeCl6", "space_group": "P-31c", "property": "spin–orbit splittings at the band edges", "method": {"name": "r²SCAN with spin–orbit coupling", "program": "dft", "known_error": "In our tests on 11 semiconductors with no atom heavier than tellurium, r²SCAN's split-off energies were typically 5% under the measured ones (in Carrier and Wei, arXiv:cond-mat/0403409), while its gaps are usually too narrow, and its spin splittings have had only one test against measurement (Sakano et al., arXiv:1205.3005)."}, "notes": ["The bands, and so the gap, were made self-consistent with spin–orbit coupling, with no atom moved.", "The crystal has an inversion, which with time reversal keeps every level twofold, so no band's spins are split.", "Coordinates of k are in the reciprocal axes of the conventional cell.", "The remaining notes are on the crystal's structure and ground state.", "r²SCAN+rVV10 puts Cu's and Ag's filled d levels too high, so such a compound's gap is typically 1 to 2 eV too narrow, and can close.", "With spin–orbit coupling a gap in r²SCAN+rVV10 is usually too narrow, so it needn't be nearer the real one than the gap without."], "values": {"r²SCAN_gap_without_the_coupling_eV": 2.4, "r²SCAN_gap_with_the_coupling_eV": 2.23, "valence_top_at": "M", "conduction_bottom_at": "near k = (0.33, 0.33, 0.37)", "valence_spin_splitting_meV": 0, "valence_spin_splitting_coefficient_α_eV_Å": 0, "conduction_spin_splitting_meV": 0, "conduction_spin_splitting_coefficient_α_eV_Å": 0}, "structure": {"cell": {"a": 6.435, "c": 11.926}, "sites": [["Li", "2c", "1/3", "2/3", 0.25], ["Ag", "2b", 0, 0, 0], ["Te", "2d", "2/3", "1/3", 0.25], ["Cl", "12i", -0.0023, 0.348, 0.628]], "relaxed_in": "r²SCAN+rVV10", "starting_structure": "a calculated one from the Alexandria database"}, "ground_state": {"method": "r²SCAN+rVV10", "program": "dft", "energy_above_hull_meV_per_atom": 13, "magnetic_order": "none"}, "notes_on_the_results": {"notes": ["Without the coupling, neither edge is a threefold level that lies clear of the other bands, so no split-off energy is given."]}, "run_times": {"this_property": ["r²SCAN single point, 2 runs (18 atoms): 8 s (32 k-points) and 19 s (144 k-points) on 4 vCPUs (Intel Xeon).", "r²SCAN single point with band energies (18 atoms, 32 k-points, bands at 31 k-points): 15 s on 16 vCPUs (Intel Xeon).", "r²SCAN single point with band energies, 3 runs (18 atoms, 32 k-points): from 16 s to 27 s (both of those: bands at 15 k-points) on 4 vCPUs (Intel Xeon), summing to 61 s.", "r²SCAN+SOC single point with band energies (18 atoms, 32 k-points, with a search for the band edges over many further k-points): 18 s on 16 vCPUs (Intel Xeon).", "Together these used 15 vCPU-minutes."]}}